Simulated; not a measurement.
{"formula": "KScO2", "space_group": "R-3m", "property": "Seebeck coefficient against doping and temperature", "of": {"carriers": "holes"}, "method": {"name": "Boltzmann equation at a constant relaxation time, on r²SCAN's bands with spin–orbit coupling", "program": "The DFT code and BoltzTraP2 26.3.1", "known_error": "In our only tests with gaps over 1 eV in r²SCAN, on three oxides and TiCoSb, whose gaps reach 2.2 eV, it fell short of all 14 measured coefficients, typically by a third."}, "notes": ["BoltzTraP2 interpolated the bands from 291 k-points that symmetry leaves distinct, and misses further points near the edges by about 1 meV.", "Each mass is that of one parabolic band with as many holes and the same conductivity or Seebeck coefficient.", "The values without an axis are for grains of all orientations side by side.", "While one sign of carrier conducts, the coefficient depends on how the relaxation time changes with energy, and not on its length. The second set of values has scattering in proportion to the density of states, which in doped crystals missed measurements by more, nearly always falling short, and sometimes had the wrong sign.", "Doping only moves the Fermi level in the static crystal's bands, which is crude at 10²¹ per cm³. Phonon drag and polarons are left out, and whether the crystal can be so doped or so heated isn't calculated.", "The remaining notes are on the crystal's structure and ground state.", "The gap in r²SCAN is typically 20 to 30% too narrow, by our tests."], "caution": "Some of these results are doubtful; see the notes after them.", "values": {"net_doping_per_cm3": [1e+18, 1e+19, 1e+20, 1e+21], "seebeck_coefficient_microvolt_per_K": {"300 K": [664, 467, 280, 136], "600 K": [799, 601, 404, 221], "900 K": [861, 663, 465, 273]}, "seebeck_coefficient_with_scattering_by_density_of_states_microvolt_per_K": {"300 K": [546, 350, 172, 41], "600 K": [685, 487, 292, 122], "900 K": [769, 571, 374, 191]}, "seebeck_coefficient_by_axis_microvolt_per_K": {"a": {"300 K": [664, 467, 279, 131], "600 K": [794, 595, 399, 216], "900 K": [858, 659, 462, 270]}, "c": {"300 K": [667, 471, 291, 203], "600 K": [850, 652, 456, 269], "900 K": [890, 692, 493, 296]}}, "conductivity_over_relaxation_time_1e18_per_ohm_m_s": {"300 K": [0.016, 0.16, 1.5, 14], "600 K": [0.012, 0.12, 1.2, 11], "900 K": [0.0094, 0.094, 0.93, 8.9]}, "conductivity_over_relaxation_time_by_axis_1e18_per_ohm_m_s": {"a": {"300 K": [0.022, 0.22, 2.2, 19], "600 K": [0.016, 0.16, 1.6, 14], "900 K": [0.012, 0.12, 1.2, 12]}, "c": {"300 K": [0.0032, 0.032, 0.31, 2.9], "600 K": [0.0033, 0.033, 0.33, 3.3], "900 K": [0.0032, 0.032, 0.32, 3.1]}}, "fermi_level_below_the_valence_band_top_eV": {"300 K": [-0.12, -0.06, 0.0, 0.09], "600 K": [-0.33, -0.21, -0.09, 0.04], "900 K": [-0.57, -0.39, -0.21, -0.02]}, "conductivity_mass_in_electron_masses": {"300 K": [1.8, 1.8, 1.8, 2.0], "600 K": [2.4, 2.4, 2.4, 2.6], "900 K": [3.0, 3.0, 3.0, 3.2]}, "seebeck_mass_in_electron_masses": {"300 K": [3.7, 3.8, 4.0, 5.3], "600 K": [5.3, 5.3, 5.4, 5.8], "900 K": [5.7, 5.8, 5.8, 5.9]}, "highest_power_factor_over_relaxation_time_1e10_W_per_m_K2_s": {"300 K": 26, "600 K": 52, "900 K": 66}, "doping_at_that_power_factor_per_cm3": {"300 K": 1e+21, "600 K": 1e+21, "900 K": 1e+21}, "seebeck_coefficient_at_that_power_factor_microvolt_per_K": {"300 K": 136, "600 K": 221, "900 K": 273}, "gap_of_these_bands_eV": 4.17}, "structure": {"cell": {"a": 3.213, "c": 18.314}, "sites": [["K", "3a", 0, 0, 0], ["Sc", "3b", 0, 0, 0.5], ["O", "6c", 0, 0, 0.226]], "relaxed_in": "r²SCAN", "starting_structure": "a calculated one from the Materials Project"}, "ground_state": {"method": "r²SCAN", "program": "dft", "energy_above_hull_meV_per_atom": 0, "magnetic_order": "none"}, "notes_on_the_results": {"notes": ["The bands have a gap of 4.17 eV, against a gap of 4.18 eV without spin–orbit coupling.", "Within 0.3 eV of their top, the valence bands have maxima at Γ (one valley), at Γ (one valley, 0.03 eV lower), at a point near k = (0.25, 0, 0.93) (6 valleys, 0.12 eV lower) and at Γ (one valley, 0.23 eV lower). Here k is in the reciprocal axes of the conventional cell. Valleys with a barrier of under 15 meV between them count as one.", "The highest power factor is sought among the dopings of 10¹⁷ to 10²¹ per cm³ that give the coefficient the carriers' own sign, and leave the Fermi level within 0.5 eV of the gap. At 300, 600 and 900 K it is still rising at one of those limits."]}, "run_times": {"this_property": ["r²SCAN+SOC single point with band energies, 2 runs (4 atoms, 196 k-points): 12 s (bands at 57 k-points) and 13 s (bands at 80 k-points) on 4 vCPUs (Intel Xeon).", "r²SCAN+SOC single point with band energies (4 atoms, 196 k-points, bands at 194 k-points): 8 s on 16 vCPUs (Intel Xeon).", "BoltzTraP2, band interpolation and Boltzmann transport (4 atoms, 4 bands, 291 irreducible k-points): 7 s on 4 vCPUs (AMD EPYC).", "BoltzTraP2, band interpolation and search for valleys (4 atoms, 4 bands, 291 irreducible k-points): 7 s on 4 vCPUs (AMD EPYC).", "Together these used 4.7 vCPU-minutes."]}}